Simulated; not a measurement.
{"formula": "TlMn2InBr8", "space_group": "C2/m", "property": "refractive index and optical absorption", "method": {"name": "r²SCAN+U+rVV10 by independent particles, moved to HSE06's gap, without excitons, local fields, phonons or spin–orbit coupling", "program": "dft", "known_error": "We have no test on magnets, and in our tests on 54 other crystals with direct gaps over 1.2 eV, it missed the refractive index measured below the gap by 3% on average."}, "notes": ["In a magnet one shift for all transitions is crude, and those within an ion's own shell, which colour many such crystals, are missing. If p, d or f levels of Tl form a band edge, spin–orbit coupling mixes them, which can brighten a weak or forbidden transition, though not one that parity forbids, and can shrink the spread between polarisations.", "Spin–orbit coupling, which is left out, narrows the band gap by an estimated 0.06 eV, and may move the onsets by as much.", "The onsets share the error of HSE06's gap. In our tests on 44 magnetic insulators of 3d metals, HSE06 missed the measured gap, mostly an edge of absorption, by 0.7 eV on average, and was usually too wide.", "The remaining notes are on the crystal's structure and ground state.", "In our tests on five chlorides and bromides, the gap in r²SCAN with a U was up to 1.5 eV too narrow.", "r²SCAN+U+rVV10 can choose the wrong magnetic order, or give one to a crystal that really has none."], "structure": {"cell": {"a": 10.701, "b": 7.624, "c": 9.412, "beta": 97.26}, "sites": [["Tl", "2a", 0, 0, 0], ["Mn", "4i", 0.3779, 0, 0.7249], ["In", "2c", 0, 0, 0.5], ["Br", "4i", 0.2452, 0, 0.4817], ["Br", "4i", 0.3094, 0, 0.961], ["Br", "8j", 0.0341, 0.244, 0.7105]], "relaxed_in": "r²SCAN+U+rVV10 (U = 1.7 eV on Mn)", "starting_structure": "a calculated one from the Alexandria database"}, "values": {"refractive_index_at_long_wavelengths": 1.97, "electronic_permittivity": 3.89, "refractive_index_at_589_nm": 2.05, "refractive_index_at_589_nm_by_polarisation": {"along b": 2.01, "at 33° from a": 2.03, "at 26° from c": 2.1}, "birefringence_at_long_wavelengths": 0.081, "birefringence_at_589_nm": 0.095, "abbe_number": 16, "onset_of_direct_absorption_at_1_per_μm_eV": 3.12, "onset_above_band_gap_eV": 0.1, "onset_of_direct_absorption_at_10_per_μm_eV": 3.67, "direct_absorption_at_589_nm_per_μm": 0, "efficiency_of_an_ideal_solar_cell_0.5_μm_thick_by_direct_absorption_percent": 3.4}, "ground_state": {"method": "r²SCAN+U+rVV10", "program": "dft", "energy_above_hull_meV_per_atom": 95, "magnetic_order": "antiferromagnetic"}, "notes_on_the_results": {"notes": ["Every transition is moved up by 0.60 eV, which makes the least direct gap 3.04 eV, as in HSE06. That is also its band gap, to within 0.02 eV.", "The transition across r²SCAN+U+rVV10's least direct gap is weak: its Kane energy 2|p|²/m is 0.10 eV, as a mean over polarisations. The first transition at that point whose mean Kane energy is 1 eV or more lies 1.97 eV higher.", "Some polarisation reaches 1 per μm at 3.08 eV, and at 3.20 eV all of them do, a spread of 0.12 eV. The first polarisation lies at 7° from c and the last at 35° from b, 57° apart.", "Up to 10 eV, the mean ε₂, smoothed by 0.1 eV, has peaks of 1.2 at 3.8 eV, 4.9 at 6.5 eV and 4.2 at 8.7 eV.", "Sunlight (AM1.5G) offers 1.7 mA/cm² above the band gap of 3.03 eV, of which a film 500 nm thick on a mirror, with no reflection at its front, absorbs 1.3. With only the radiative loss of a perfect absorber with that gap, a film's efficiency would be 3.4%."]}, "run_times": {"this_property": ["HSE06 single point with band energies (24 atoms, 12 k-points, bands at 6 k-points, spin-polarised): 84 s on 32 vCPUs (Intel Xeon).", "r²SCAN+U+rVV10 single point with independent-particle optics (24 atoms, 64 k-points, 32-point k-mesh for the optics, 264 bands, k·p interpolation between the k-points, spin-polarised): 2.5 min on 16 vCPUs (Intel Xeon).", "r²SCAN+U+rVV10 single point with independent-particle optics (24 atoms, 64 k-points, 1 k-point for the optics, 66 empty bands, spin-polarised): 78 s on 16 vCPUs (Intel Xeon).", "Together these used 1.8 vCPU-hours."]}}